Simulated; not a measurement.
{"formula": "RbTbSe2", "space_group": "R-3m", "property": "orbital make-up of the electronic states", "method": {"name": "r²SCAN+rVV10, with Löwdin's projections of the states", "program": "our DFT code", "known_error": "In our tests on 61 crystals, our DFT code and VASP agreed within 0.05 eV on a centre and 1 point on a share nine times in ten, but another choice of orbitals often changes a share by 10 to 60% of itself, and typically moves a centre by 0.1 eV, or by 0.3 for an early metal's d and 0.7 for a metal's p."}, "notes": ["Our DFT code projects the states on free atoms' orbitals, made orthogonal by Löwdin's method, and our own script averages over energy, so counts and shares are approximate.", "A shell's centre is the mean energy of the middle 80% of its filled states, over all its element's atoms, and its marks are the means around their 10% and 90% points. Its count includes its share of the bonds, so a formally empty shell has one too.", "Energies are from the valence-band top, and states are counted down to −17 eV. A shell may have gaps between its marks, so its centre is a mean and needn't be a level. Weight in a distant band can pull a mark far out, and the centre too.", "The shares of the highest filled and the lowest empty state are means over any states that are degenerate with them. Those within 0.3 eV can differ, since a flatter band nearby can outweigh that state.", "The rest of the states lies in shells that aren't named, such as most elements' outer s, or in no orbital, as between the atoms. Most metals' empty p shells aren't projected on, so their neighbours' counts and shares take in part of that weight.", "The d shell of Tb is wide enough to take in part of the neighbours' states, so its weight in the filled states can be too high.", "These states are calculated without spin–orbit coupling, which would split Rb 4p and Se 4p.", "The remaining notes are on the crystal's structure and ground state.", "Tb is calculated as trivalent, with its 4f electrons held in the core, so their moment and levels are left out. Its PAW file is pslibrary's, regenerated with an added f projector that was set by agreement with VASP.", "The gap in r²SCAN+rVV10 is usually too narrow, but the 4f levels that are left out, above all Pr's and Tb's, can really lie inside a wide gap, and make the real one narrower still."], "structure": {"cell": {"a": 4.207, "c": 23.691}, "sites": [["Rb", "3a", 0, 0, 0], ["Tb", "3b", 0, 0, 0.5], ["Se", "6c", 0, 0, 0.2327]], "relaxed_in": "r²SCAN+rVV10", "starting_structure": "a measured one from the Crystallography Open Database"}, "values": {"filled_shells": {"Rb 4p": {"electrons_per_atom": 6.0, "centre_eV": -10.49, "lower_mark_eV": -11.0, "upper_mark_eV": -10.3}, "Tb 5d": {"electrons_per_atom": 1.8, "centre_eV": null, "lower_mark_eV": null, "upper_mark_eV": -1.2}, "Se 4p": {"electrons_per_atom": 4.9, "centre_eV": -1.53, "lower_mark_eV": -2.6, "upper_mark_eV": -0.6}}, "shares_within_0.3_eV_of_the_valence_band_top_percent": {"Se 4p": 95, "Tb 5d": 3, "the rest": 2}, "shares_within_0.3_eV_of_the_conduction_band_bottom_percent": {"Tb 5d": 74, "Se 4p": 8, "the rest": 19}, "shares_of_the_highest_filled_state_percent": {"Se 4p": 99, "the rest": 1}, "shares_of_the_lowest_empty_state_percent": {"Tb 5d": 74, "Se 4p": 6, "the rest": 20}}, "ground_state": {"method": "r²SCAN+rVV10", "program": "our DFT code", "energy_above_hull_meV_per_atom": 0, "magnetic_order_without_4f_moments": "none"}, "notes_on_the_results": {"notes": ["Part of Tb 5d lies far down, among the s bands, which pull its lower mark down to −10.7 eV, and can pull its centre too, which comes out at −2.62 eV, so neither is given as a value.", "The highest energy at which Rb 4p holds most of the states is −10.06 eV, and the next band begins 6.80 eV above that."]}, "run_times": {"this_property": ["Our DFT code, r²SCAN+rVV10 single point with density of states (4 atoms, 7×7×7 k-mesh, 15×15×15 k-mesh for the density of states): 11 s on 16 vCPUs (AMD EPYC)."]}}